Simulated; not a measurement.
{"formula": "Cs2NiI4", "space_group": "P4/mmm", "property": "magnetic ground state among collinear orders", "method": {"name": "r²SCAN+U+rVV10 (U = 2.4 eV on Ni)", "program": "dft", "known_error": "On oxides and halides with a U in our tests, it told rightly whether a magnet has a net moment or is an antiferromagnet in 158 of 184, missed measured ordered moments by 0.3 μB on average, and gave an order to 10 of 11 that really have none. Its competing phases and elements may have used any of our builds. Put on one zero, their energies agreed within 0.13 meV per atom in nine of ten, but about one magnetic run in fifty ended in another state."}, "notes": ["The moments are spins alone, and a site's is that within a sphere whose radius is about 0.4 of its atom's shortest bond.", "The values with spin–orbit coupling rest on a further run, with no atom moved and the spins started along c. All the others leave it out.", "In our tests on five chlorides and bromides, the gap in r²SCAN with a U was up to 1.5 eV too narrow."], "caution": "Some of these results are doubtful; see the notes after them.", "values": {"magnetic_order": "antiferromagnetic", "kind_of_order_is_decided_in_this_method": true, "net_moment_μB_per_formula_unit": 0.0, "site_moments_μB": {"Ni": [1.58, -1.58], "I": [0.05, -0.05]}, "with_spin_orbit": {"sizes_of_spin_moments_μB": {"Ni": 1.58}}, "without_it_on_the_same_k_points": {"sizes_of_spin_moments_μB": {"Ni": 1.58}}, "list_of_orders": [{"order": "the ground state's order (spins opposed in all of the Ni–Ni pairs at 4.92 Å and all at 8.44 Å)", "energy_meV_per_magnetic_atom": -7.7}, {"order": "spins opposed in none of the Ni–Ni pairs at 4.92 Å and all at 8.44 Å", "energy_meV_per_magnetic_atom": -7.5}, {"order": "spins opposed in all of the Ni–Ni pairs at 4.92 Å and half at 8.44 Å", "energy_meV_per_magnetic_atom": -4.1}, {"order": "spins opposed in none of the Ni–Ni pairs at 4.92 Å and half at 8.44 Å", "energy_meV_per_magnetic_atom": -3.8}, {"order": "parallel spins", "energy_meV_per_magnetic_atom": 0}]}, "structure": {"cell": {"a": 8.44, "c": 4.921}, "sites": [["Cs", "2e", 0, 0.5, 0.5], ["Ni", "1a", 0, 0, 0], ["I", "4j", 0.225, 0.225, 0]], "relaxed_in": "r²SCAN+U+rVV10 (U = 2.4 eV on Ni)", "starting_structure": "a calculated one, made by putting other elements into a structure from the Materials Project or the Crystallography Open Database and relaxing it with the learned potential PET-OMat"}, "ground_state": {"method": "r²SCAN+U+rVV10", "program": "dft", "energy_above_hull_meV_per_atom": 138}, "notes_on_the_results": {"notes": ["By their coarse meshes of k-points, the list's energies can be several meV off.", "Another structure of this formula, one from OQMD in space group P2_1/m, lies 117 meV per atom below the crystal.", "Spins are opposed in all of the Ni–Ni pairs at 4.92 Å. The spins form alternating (111) layers, 3.8 Å apart.", "This is the lowest state found from 15 collinear starts. The list's distances and energies, per Ni, are from rougher runs with fewer k-points, on one structure close to the final one. With the two compared states relaxed and with the full k-points, this state lies 7.6 meV per Ni below parallel spins. The list leaves out further states.", "The electrons with a U may settle in several states, and this is the lowest that a search found in this cell."]}}